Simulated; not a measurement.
{"material": "amorphous Hf₂Nb₂O₉ on 4H-SiC", "family": "amorphous insulators on GaN and silicon carbide", "design": {"channel": "4H-SiC", "host": "Hf", "guest": "Nb", "share": 0.5, "nitrogen": 0}, "what": "one cell of amorphous Hf₂Nb₂O₉", "formula": "Hf16Nb16O72", "method": "Quenched from the melt with the learned potential PET-MAD, which also gave the vibrations, and relaxed with its cell in r²SCAN (our DFT code). The gap with vibrations is from one snapshot, so its difference from the gap at rest is noisy. A gap is at Γ. It passes over one filled level for every 20 anions, and up to as many empty ones that are spread over fewer than ten atoms. The number of empty levels that are passed over is 0 in r²SCAN, 0 in HSE06, and in dielectric-dependent PBE0 0 at rest and 1 in the snapshot. So those four gaps may not all end on the same level. With no empty level passed over in each, and the same filled ones, the gaps would be 3.62, 4.68, 5.23 and 4.93 eV. Our DFT code is version 0.2.0, and VASP is version 6.6.1, in our patched build r10. PET-MAD gives forces in two ways, as the gradient of its energy and by a quicker direct prediction, which needn't agree with it. This cell was quenched with the gradient, and the glasses in the method's own check against measurements with the direct forces. The optical permittivity is from r²SCAN in VASP.", "check_against_measurements": {"summary": "Barriers for holes were compared with 18 photoemission values from three groups, mostly of simple oxides on GaN. A change of insulator within one group's values was 0.63 eV off, against 1.03 eV for predicting no change, but among the metal oxides alone it was hardly better than predicting no change. Barriers for electrons failed the same check (1.6 eV off, no better than no change), and oxynitrides, the interface's own dipole and the other properties are unchecked.", "properties": {"barrier for holes": {"bar": "missed, with an error in a change of 0.63 eV, where 0.5 was allowed and predicting no change gives 1.03", "least_change_taken_as_resolved": "0.65 eV"}}, "failed": {"barrier for electrons": "an error in a change of 1.63 eV, against a bar of 0.50 and 1.60 for predicting no change"}}, "known_limit": "Against 12 measured cases on GaN and SiC, ten of this method's conduction edges were within about 0.8 eV, as often high as low. MgO's was about 3 eV too low, and that of an oxide of Al and Ti 1.5 eV too high. So a change in the barrier for electrons between insulators was no better than predicting none.", "caveats": ["By our own rule, a cell is partly crystallised if its cations' strongest Bragg peak is over half a perfect crystal's. Glassy ones have 0.15 to 0.4 of it, and some lie between.", "The hybrid's gaps of these glasses can miss those of real films by about 2 eV either way. Silica's is 9.9 eV against a measured 8.9 (Afanas'ev and Stesmans, 2000), and MgO's barriers on GaN are 2.3 eV for holes and 0.1 for electrons, against a measured 1.2 and 2.8 (Supardan and colleagues, 2019)."], "quench_ps": 13.8, "partly_crystallised": false, "density_g_cm3": 6.438, "optical_permittivity_zz": 4.416, "gap_ev": {"r2scan": 3.619, "hse06": 4.681, "dielectric_dependent_pbe0": 5.232, "dielectric_dependent_pbe0_with_vibrations": null}, "cations": {"Hf": {"anions_around": 6.25, "median_bond_angstrom": 2.091}, "Nb": {"anions_around": 5.5, "median_bond_angstrom": 1.943}}, "largest_force_left_ev_angstrom": 0.057, "structure_from_learned_potential": {"lattice_angstrom": [[11.245, 0.0, 0.0], [0.0, 11.245, 0.0], [0.0, 0.0, 11.245]], "sites_fractional": [["Hf", 0.1867, 0.9267, 0.6508], ["Hf", 0.0867, 0.0999, 0.3424], ["O", 0.2224, 0.818, 0.5057], ["O", 0.1008, 0.1183, 0.156], ["O", 0.635, 0.8903, 0.6267], ["O", 0.7256, 0.4487, 0.1753], ["O", 0.8603, 0.1818, 0.6724], ["Nb", 0.7699, 0.6452, 0.2724], ["O", 0.184, 0.8358, 0.9866], ["O", 0.4745, 0.2254, 0.8701], ["Hf", 0.5191, 0.1109, 0.2952], ["O", 0.5125, 0.4819, 0.3004], ["O", 0.206, 0.6149, 0.9617], ["Nb", 0.3791, 0.5864, 0.322], ["Hf", 0.7715, 0.1637, 0.5168], ["Hf", 0.876, 0.2574, 0.8474], ["O", 0.9547, 0.1846, 0.46], ["O", 0.7612, 0.7976, 0.3385], ["O", 0.0688, 0.5048, 0.1174], ["O", 0.4095, 0.4006, 0.5282], ["O", 0.0467, 0.244, 0.7638], ["Hf", 0.2776, 0.7223, 0.0956], ["Nb", 0.3192, 0.2077, 0.8126], ["O", 0.8136, 0.9719, 0.53], ["Nb", 0.8255, 0.3402, 0.2499], ["O", 0.4905, 0.8307, 0.4669], ["O", 0.0776, 0.5591, 0.7887], ["Nb", 0.9169, 0.8463, 0.5831], ["O", 0.2576, 0.5409, 0.6594], ["O", 0.3521, 0.7574, 0.2828], ["O", 0.284, 0.1101, 0.9831], ["O", 0.7409, 0.2936, 0.3845], ["O", 0.1721, 0.1005, 0.5166], ["O", 0.8255, 0.7109, 0.5766], ["Nb", 0.335, 0.8835, 0.4102], ["O", 0.6423, 0.0724, 0.4263], ["Nb", 0.4193, 0.5368, 0.6409], ["Nb", 0.0341, 0.1739, 0.6176], ["O", 0.0015, 0.8382, 0.4509], ["O", 0.2389, 0.5012, 0.3056], ["O", 0.5383, 0.0302, 0.0201], ["O", 0.3961, 0.5889, 0.1288], ["Nb", 0.2455, 0.1989, 0.1317], ["Nb", 0.8989, 0.0379, 0.104], ["O", 0.1716, 0.9395, 0.3112], ["O", 0.2392, 0.0482, 0.7806], ["O", 0.5597, 0.9326, 0.2667], ["Nb", 0.1075, 0.7186, 0.8495], ["O", 0.6909, 0.8005, 0.965], ["O", 0.8812, 0.2106, 0.1738], ["O", 0.6395, 0.198, 0.1838], ["O", 0.7568, 0.3969, 0.773], ["O", 0.3513, 0.2082, 0.6529], ["Hf", 0.3149, 0.2363, 0.4798], ["O", 0.1503, 0.3264, 0.5565], ["Hf", 0.6562, 0.8973, 0.4412], ["Nb", 0.0722, 0.5466, 0.2707], ["O", 0.2175, 0.3417, 0.0692], ["O", 0.7489, 0.9788, 0.1124], ["O", 0.8353, 0.6337, 0.1046], ["Nb", 0.5698, 0.1912, 0.0349], ["O", 0.735, 0.54, 0.3917], ["O", 0.4152, 0.1776, 0.1595], ["Hf", 0.5619, 0.5188, 0.1199], ["O", 0.2492, 0.8174, 0.7812], ["O", 0.046, 0.7933, 0.6958], ["O", 0.9328, 0.4559, 0.6146], ["O", 0.6509, 0.5471, 0.9594], ["O", 0.7002, 0.2418, 0.936], ["Hf", 0.1222, 0.4458, 0.9462], ["Nb", 0.0993, 0.4822, 0.6039], ["Nb", 0.4826, 0.8577, 0.6698], ["O", 0.9599, 0.7332, 0.9184], ["O", 0.3626, 0.9539, 0.5962], ["O", 0.9613, 0.3803, 0.9373], ["O", 0.0947, 0.5649, 0.47], ["O", 0.9767, 0.891, 0.1022], ["O", 0.4766, 0.2503, 0.3963], ["O", 0.4115, 0.8376, 0.048], ["O", 0.2379, 0.3459, 0.8429], ["O", 0.6212, 0.6887, 0.1808], ["O", 0.908, 0.1122, 0.9529], ["Hf", 0.023, 0.8391, 0.2672], ["Hf", 0.3153, 0.9392, 0.917], ["Hf", 0.6059, 0.3952, 0.8652], ["O", 0.0197, 0.0068, 0.6508], ["O", 0.3697, 0.0501, 0.387], ["O", 0.4661, 0.6942, 0.6937], ["O", 0.9599, 0.4198, 0.3089], ["O", 0.5241, 0.3675, 0.0344], ["O", 0.2219, 0.2269, 0.3141], ["O", 0.9452, 0.6659, 0.299], ["Hf", 0.5871, 0.3863, 0.4628], ["Hf", 0.78, 0.5406, 0.6437], ["O", 0.9425, 0.0083, 0.2876], ["O", 0.4004, 0.6209, 0.4758], ["Hf", 0.5899, 0.8749, 0.0994], ["O", 0.7878, 0.6318, 0.7892], ["Nb", 0.7908, 0.6753, 0.9504], ["O", 0.1418, 0.7089, 0.213], ["O", 0.4678, 0.4563, 0.7773], ["O", 0.6092, 0.5151, 0.5894], ["O", 0.4642, 0.9246, 0.8185], ["O", 0.6483, 0.2708, 0.5808]]}, "structure_after_r2scan": {"lattice_angstrom": [[11.133, -0.092, -0.127], [-0.092, 11.119, 0.046], [-0.127, 0.046, 11.45]], "sites_fractional": [["Hf", 0.1943, 0.9276, 0.6559], ["Hf", 0.086, 0.0995, 0.3445], ["O", 0.2233, 0.8163, 0.5135], ["O", 0.0979, 0.1132, 0.1573], ["O", 0.6432, 0.8908, 0.6261], ["O", 0.7153, 0.452, 0.1767], ["O", 0.8646, 0.1817, 0.6704], ["Nb", 0.7648, 0.6383, 0.27], ["O", 0.1904, 0.8474, 0.9889], ["O", 0.4793, 0.2224, 0.8678], ["Hf", 0.5183, 0.1105, 0.2989], ["O", 0.507, 0.4806, 0.2953], ["O", 0.2035, 0.6207, 0.9678], ["Nb", 0.3766, 0.5851, 0.3213], ["Hf", 0.7737, 0.1647, 0.5157], ["Hf", 0.8801, 0.254, 0.8426], ["O", 0.955, 0.1839, 0.4596], ["O", 0.7582, 0.7918, 0.3367], ["O", 0.0663, 0.503, 0.1164], ["O", 0.4111, 0.4029, 0.5206], ["O", 0.0553, 0.2381, 0.7634], ["Hf", 0.2725, 0.7281, 0.0998], ["Nb", 0.3201, 0.2148, 0.8113], ["O", 0.8189, 0.9713, 0.5252], ["Nb", 0.8141, 0.3342, 0.2437], ["O", 0.4922, 0.8317, 0.4672], ["O", 0.0864, 0.5638, 0.7893], ["Nb", 0.9208, 0.8459, 0.5836], ["O", 0.2612, 0.5409, 0.6528], ["O", 0.3494, 0.7595, 0.283], ["O", 0.2808, 0.1172, 0.9828], ["O", 0.7394, 0.2877, 0.3798], ["O", 0.1742, 0.1011, 0.5164], ["O", 0.8269, 0.7074, 0.5826], ["Nb", 0.3327, 0.88, 0.4144], ["O", 0.6385, 0.0708, 0.4335], ["Nb", 0.4252, 0.5371, 0.6362], ["Nb", 0.0392, 0.1771, 0.6155], ["O", 0.9998, 0.8326, 0.4523], ["O", 0.2326, 0.4978, 0.3086], ["O", 0.5157, 0.0274, 0.0189], ["O", 0.3855, 0.5874, 0.1311], ["Nb", 0.2438, 0.1967, 0.1303], ["Nb", 0.9006, 0.041, 0.0997], ["O", 0.1671, 0.9368, 0.3176], ["O", 0.2517, 0.0495, 0.7828], ["O", 0.5674, 0.9343, 0.2654], ["Nb", 0.1111, 0.7236, 0.8508], ["O", 0.693, 0.8044, 0.9694], ["O", 0.881, 0.2117, 0.1668], ["O", 0.6399, 0.2006, 0.1871], ["O", 0.7545, 0.3909, 0.7775], ["O", 0.345, 0.2209, 0.654], ["Hf", 0.3175, 0.2391, 0.4782], ["O", 0.1468, 0.3283, 0.5542], ["Hf", 0.6592, 0.8945, 0.4409], ["Nb", 0.0685, 0.544, 0.2664], ["O", 0.2181, 0.3435, 0.072], ["O", 0.7402, 0.9976, 0.0992], ["O", 0.8313, 0.6312, 0.1032], ["Nb", 0.5742, 0.1856, 0.037], ["O", 0.7266, 0.5337, 0.389], ["O", 0.4117, 0.1715, 0.1652], ["Hf", 0.5505, 0.5174, 0.1149], ["O", 0.2551, 0.8188, 0.788], ["O", 0.0505, 0.7934, 0.6972], ["O", 0.933, 0.4541, 0.6223], ["O", 0.641, 0.546, 0.9611], ["O", 0.7039, 0.2367, 0.9421], ["Hf", 0.1266, 0.4489, 0.9473], ["Nb", 0.0996, 0.486, 0.6014], ["Nb", 0.4902, 0.8611, 0.6707], ["O", 0.9602, 0.7367, 0.9163], ["O", 0.3686, 0.9576, 0.5973], ["O", 0.9649, 0.3807, 0.9287], ["O", 0.0884, 0.5643, 0.4673], ["O", 0.9636, 0.886, 0.1059], ["O", 0.48, 0.2504, 0.3973], ["O", 0.4176, 0.8284, 0.0487], ["O", 0.2425, 0.354, 0.8495], ["O", 0.6162, 0.6881, 0.177], ["O", 0.9153, 0.1107, 0.9497], ["Hf", 0.0144, 0.8377, 0.2707], ["Hf", 0.3321, 0.9458, 0.9232], ["Hf", 0.605, 0.3915, 0.8689], ["O", 0.0262, 0.0062, 0.6492], ["O", 0.3698, 0.0465, 0.387], ["O", 0.4688, 0.6947, 0.6911], ["O", 0.9501, 0.4177, 0.3011], ["O", 0.5213, 0.3578, 0.0353], ["O", 0.2213, 0.2267, 0.3157], ["O", 0.9392, 0.6616, 0.2976], ["Hf", 0.5919, 0.3921, 0.4579], ["Hf", 0.7797, 0.5384, 0.6539], ["O", 0.9383, 0.0081, 0.2857], ["O", 0.4036, 0.6223, 0.4713], ["Hf", 0.5919, 0.8739, 0.1021], ["O", 0.7788, 0.63, 0.7957], ["Nb", 0.7928, 0.6797, 0.9525], ["O", 0.1347, 0.7099, 0.2141], ["O", 0.472, 0.45, 0.7693], ["O", 0.611, 0.5197, 0.5867], ["O", 0.4749, 0.9222, 0.8178], ["O", 0.658, 0.2801, 0.5762]]}, "notes_on_the_results": {"why_null": "Values of dielectric_dependent_pbe0_with_vibrations that aren't known to be sound are left out."}, "run_times": ["r²SCAN and HSE06 on the channel's crystal in our DFT code (8 atoms): 8 s on 16 vCPUs (Intel Xeon).", "melt and quench of the insulator on the channel with PET-MAD, 10 runs (271 atoms): 576 to 1,947 s each on 16 vCPUs (AMD EPYC, Intel Xeon).", "r²SCAN relaxation of the stack in our DFT code, 10 runs (367 atoms): 253 to 1,104 s each on 16 vCPUs (AMD EPYC, Intel Xeon).", "melt, quench and vibrations of the glass with PET-MAD, on its energy's gradient, 6 runs (104 atoms): 3,554 to 3,708 s each on 4 vCPUs (AMD EPYC).", "r²SCAN relaxation of the glass in our DFT code, 6 runs (104 atoms): 164 to 990 s each on 16 vCPUs (AMD EPYC, Intel Xeon).", "levels of the glass in our DFT code, once with HSE06 and twice with dielectric-dependent PBE0, 6 runs (104 atoms): 339 to 436 s each on 16 vCPUs (AMD EPYC)."]}